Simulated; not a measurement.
{"formula": "CrNi6Pt2", "space_group": "C2/m", "property": "electric field gradients and quadrupole couplings", "method": {"name": "r²SCAN", "program": "our DFT code", "known_error": "These runs use our DFT code's usual PAW data, as the ground state did."}, "notes": ["The gradients are for atoms at rest. Vzz is the tensor's principal value of largest size. A coupling is the size of eQVzz/h, for the isotope's tabulated quadrupole moment Q (Stone, IAEA, INDC(NDS)-0833, 2021). A site's number counts its element's sites in the structure's order.", "Spin–orbit coupling is left out, which can move the gradients at and beside Pt. In our tests it moved some heavy elements' by next to nothing, and Bi's in Bi₂Se₃ by over half.", "We haven't compared a gradient at Pt with measurement, so the known error doesn't cover it.", "The gradients are those of the magnetic state, whose order, uneven filling of the orbitals or slight distortion can give a site a gradient or an asymmetry that the structure's symmetry forbids. Where it makes a site's atoms differ, the largest is given. An NQR line leaves out the hyperfine field of that order, which would split it.", "The remaining notes are on the crystal's structure and ground state.", "r²SCAN puts the magnetic metals Cr, Fe and Co too low in energy beside many of their compounds, so one that has been made can seem unstable, most of all where that element is among its competing phases.", "r²SCAN can give a metal moments that are too large, or that the real one lacks, and can choose the wrong order."], "caution": "Some of these results are doubtful; see the notes after them.", "structure": {"cell": {"a": 10.931, "b": 3.593, "c": 5.804, "beta": 108.52}, "sites": [["Cr", "2a", 0, 0, 0], ["Ni", "4i", 0.1192, 0, 0.6806], ["Ni", "4i", 0.226, 0, 0.3284], ["Ni", "4i", 0.3285, 0, 1.0003], ["Pt", "4i", 0.442, 0, 0.6679]], "relaxed_in": "r²SCAN", "starting_structure": "a calculated one from the Alexandria database"}, "values": {"sites": {"Cr": {"Vzz_1e21_V_per_m2": 0.95, "asymmetry": 0.04, "isotope": "53Cr", "quadrupole_coupling_size_MHz": 3.44, "highest_NQR_line_MHz": 1.72}, "Ni1": {"Vzz_1e21_V_per_m2": -1.71, "asymmetry": 0.97, "isotope": "61Ni", "quadrupole_coupling_size_MHz": 6.71, "highest_NQR_line_MHz": 3.84}, "Ni2": {"Vzz_1e21_V_per_m2": 1.34, "asymmetry": 0.99, "isotope": "61Ni", "quadrupole_coupling_size_MHz": 5.26, "highest_NQR_line_MHz": 3.03}, "Ni3": {"Vzz_1e21_V_per_m2": 3.44, "asymmetry": 0.14, "isotope": "61Ni", "quadrupole_coupling_size_MHz": 13.5, "highest_NQR_line_MHz": 6.77}, "Pt": {"Vzz_1e21_V_per_m2": -6.03, "asymmetry": 0.57, "Vzz_axis": "at 64° to its shortest bond (to Ni)"}}}, "ground_state": {"method": "r²SCAN", "program": "our DFT code", "energy_above_hull_meV_per_atom": 66, "magnetic_order": "ferromagnetic"}, "notes_on_the_results": {"notes": ["By Löwdin's projections in our DFT code, Pt's d orbitals hold 9.02 electrons, and dxy + dx²−y² − (dxz + dyz)/2 − dz² is +0.02, with z along the axis of Vzz. These counts move charge from anions to cations, so they compare only between sites with like neighbours, and to about 0.03 electron. A positive imbalance makes Vzz more positive, but uneven p orbitals, which aren't counted, often outweigh it.", "The gradient at Pt is what is left of large parts that cancel.", "The gradient at Ni1, Ni2 and Ni3 is less sure than the known error says. In our repeats of gradients over 0.3 × 10²¹ V/m² that passed our other checks, our DFT code's and VASP's sizes differed by over a quarter at 17 of 48 sites of Ni, against 4% of the sites of most other elements.", "At Cr, Ni1, Ni2 and Ni3, a coarser mesh of k-points may change the gradient by up to a quarter, or by 0.04 × 10²¹ V/m² where it is small.", "Where the asymmetry is near 1, Vzz's sign and axis say little."]}, "run_times": {"this_property": ["Our DFT code, r²SCAN single point with electric field gradients (9 atoms, 4,200 k-points, spin-polarised): 7.9 min on 16 vCPUs (Intel Xeon).", "Our DFT code, r²SCAN single point with electric field gradients on a coarser k-mesh as a check (9 atoms, 1,760 k-points, spin-polarised): 81 s on 16 vCPUs (Intel Xeon).", "Our DFT code, r²SCAN single point (9 atoms, 972 k-points, spin-polarised): 76 s on 16 vCPUs (AMD EPYC).", "Together these used 2.8 vCPU-hours."]}}